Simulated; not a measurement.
{"formula": "BiMgO2F", "space_group": "P4mm", "property": "relaxed structure and formation energy", "method": {"name": "r²SCAN", "program": "dft", "known_error": "On layered and molecular crystals in our tests, it missed measured formation enthalpies by 0.09 eV per atom on average, and without dispersion forces made volumes 4% too large. Its competing phases and elements may have used one too. Put on one zero, their energies agreed within 0.13 meV per atom in nine of ten, but about one magnetic run in fifty ended in another state."}, "notes": ["A learned potential took the relaxation's first steps, and DFT finished it. No distortion of lower symmetry was looked for, except any that an order of spins or orbitals brings, so the crystal may be unstable against one.", "The values with spin–orbit coupling rest on a further run, with no atom moved. All the others leave it out. In our tests on four compounds of Pb, formation energies lay 0.12 eV per atom below measured enthalpies on average without the coupling, and 0.03 below with it.", "The hull is built from a list of measured and predicted phases of these elements, in the same method. Most of those were relaxed by a learned potential and then loosely by DFT, which in a few left the potential's cell as it was.", "Without spin–orbit coupling, which lowers free atoms of Tl, Pb, Bi and Po, the cohesive energy is too high.", "Our list of phases has no other structure of this formula, so none was compared.", "With spin–orbit coupling a gap in r²SCAN is usually too narrow, so it needn't be nearer the real one than the gap without."], "values": {"formation_energy_eV_per_atom": -2.385, "energy_above_hull_meV_per_atom": 2, "cohesive_energy_eV_per_atom": 4.5, "band_gap_eV": 2.75, "gap_is_direct": false, "least_direct_gap_eV": 3.21, "density_g_per_cm3": 6.64, "volume_Å3_per_atom": 14.22, "magnetic_order": "none", "formation_energy_with_spin_orbit_eV_per_atom": -2.298, "band_gap_with_spin_orbit_eV": 2.5, "least_direct_gap_with_spin_orbit_eV": 2.87, "dimensions_of_bonding": 2, "is_polar": true, "nearest_neighbours_Å": {"Mg–F": 1.9, "Mg–O": 2.02, "Bi–O": 2.23}, "neighbours": {"Bi": "4 O at 2.23 Å and 4 F at 2.94 Å", "Mg": "1 F at 1.90 Å and 4 O at 2.02 Å [MgFO₄ square pyramid]", "O": "2 Mg at 2.02 Å (143° apart) and 2 Bi at 2.23 Å", "F": "1 Mg at 1.90 Å and 4 Bi at 2.94 Å"}, "shortest_distances_of_other_pairs_Å": {"Bi–Mg": 3.25, "Bi–Bi": 3.84, "Mg–Mg": 3.84}, "lowest_mixture_of_other_formulas": [{"formula": "Bi2O3", "space_group": "P2_1/c", "share_of_atoms": 0.5, "formation_energy_eV_per_atom": -1.284, "structure_is_from": "the Materials Project"}, {"formula": "MgF2", "space_group": "P4_2/mnm", "share_of_atoms": 0.3, "formation_energy_eV_per_atom": -3.835, "structure_is_from": "the Materials Project"}, {"formula": "MgO", "space_group": "Fm-3m", "share_of_atoms": 0.2, "formation_energy_eV_per_atom": -2.973, "structure_is_from": "the Materials Project"}], "energy_above_that_mixture_meV_per_atom": 2}, "structure": {"cell": {"a": 3.836, "c": 4.833}, "sites": [["Bi", "1a", 0, 0, 0], ["Mg", "1b", 0.5, 0.5, 0.3704], ["O", "2c", 0.5, 0, 0.236], ["F", "1b", 0.5, 0.5, 0.7643]], "relaxed_in": "r²SCAN", "before_relaxation": {"source": "a calculated one from the Open Quantum Materials Database", "space_group": "P4mm", "cell": {"a": 3.85, "c": 4.459}, "sites": [["Bi", "1a", 0, 0, 0], ["Mg", "1b", 0.5, 0.5, 0.38], ["O", "2c", 0.5, 0, 0.2626], ["F", "1b", 0.5, 0.5, 0.8059]]}}, "notes_on_the_results": {"notes": ["Through its 4 O and 4 F, Bi shares faces with 4 Bi, edges with 4 Mg, and corners with 4 Bi and 4 Mg. Through its 4 O and 1 F, Mg shares edges with 4 Bi, and corners with 4 Bi and 4 Mg (Mg–O–Mg 143°).", "The strongest bonds, judged by their lengths, form layers, and the shortest contact between those is Mg–F at 2.93 Å. The longer bonds between the layers would make it count as three-dimensional if all were about 0.1 Å shorter, so calling it layered says little about how firmly the layers hold.", "The formation energy is relative to rhombohedral Bi, hcp Mg, O₂ molecules and F₂ molecules.", "No moments survive from a start with parallel spins.", "The band gap is indirect, from R to Z. The least direct gap lies at a point near k = (0.05, 0, 0.5). Here k is in the reciprocal axes of the conventional cell.", "Without spin–orbit coupling, a wide gap in r²SCAN of an oxide of Bi is typically within about 10% of the measured edge of absorption."]}, "run_times": {"relaxation_and_ground_state": ["The learned potential PET-MAD, first guess at the structure, which DFT may not use (5 atoms): 10 s on 4 vCPUs (AMD EPYC).", "r²SCAN single point, 2 runs (5 atoms): 6 s (100 k-points) and 7 s (150 k-points, spin-polarised) on 4 vCPUs (AMD EPYC).", "r²SCAN relaxation, 2 runs (5 atoms): 9 s (490 k-points, 2 steps) and 10 s (150 k-points, 9 steps) on 4 vCPUs (AMD EPYC).", "r²SCAN single point with band energies, 4 runs (5 atoms, 150 k-points): from 6 s (bands at 27 k-points) to 9 s (bands at 98 k-points) on 4 vCPUs (AMD EPYC), summing to 27 s.", "r²SCAN+SOC single point with band energies, 2 runs (5 atoms, 100 k-points): 10 s (bands at 11 k-points) and 13 s (with a search for the band edges over many further k-points) on 4 vCPUs (AMD EPYC).", "Together these used 6.1 vCPU-minutes."]}}